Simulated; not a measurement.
{"what": "The least recoil energy that knocks F off a surface, as in sputtering and in the ion step of plasma atomic layer etching", "surface": "a rearranged form of amorphous InGaZnO₄ with OH, then modified (OH replaced by F: 2 in the cell, or 1.7 per nm²)", "kick": "It's given to the F atom, along the outward normal.", "series": "Other records change the material, its ending, the modifier, its coverage, the kicked atoms or the angle.", "method": "Born–Oppenheimer molecular dynamics in plane-wave PAW DFT, with r²SCAN in VASP, a cutoff of 400 eV and no dipole correction. It has Γ alone, Gaussian smearing of 0.08 eV, whose free energy it follows, and the PAW files F, Ga_d, H, In_d, O and Zn.", "search": "The kicked atoms are given one common velocity, and the rest start still, at 0 K. Velocity Verlet moves them on VASP's forces, with no thermostat and a time step that keeps each move under about 0.1 Å. As bonds stretch, the electrons are solved again from spin-polarised starts, and a lower state is taken. A trial near the threshold then goes back to about where that state became the lower. The energy that it still gains is added to the outward motion of the kicked atoms and their ligands. A trial ends once the leading atom has turned back, or has come clear, with whatever it carries, by 2.5 Å more than the covalent radii's sum and at least 4 Å, or by 0.8 Å less once it's over the whole slab and pulled by under 0.2 eV/Å. One that does neither in 1.6 ps or 700 steps, or that nears the slab's next image, counts as not leaving. One that is clear counts as leaving if it has energy to spare. That is its kinetic energy along the normal, less the binding that remains and the numerical drift of the total energy, of which a hot molecule, or one with atoms that weren't kicked, is charged only its rise's share. The binding comes from the slab and the fragment calculated apart, each neutral and as it stands. Kicks are tried until one that takes it off and one that doesn't lie within 6%. That assumes that a stronger kick never does less, which can fail where the atom runs into others or can take them with it. Where that seemed likely, a weaker kick was tried too.", "limits": "This is one site and one direction, and counts only the first flight. What leaves is taken to be neutral, and the electrons stay in their lowest state that was found. Their total spin is free to change, which a real flight may be too quick for, and would then cost more. There are no vibrations, which would spread the threshold, and no spin–orbit coupling, which would lower it for a heavy open-shell atom. It isn't the ion energy at which sputtering begins, since an ion passes on only part of its energy, and that has to be turned outwards.", "check_against_measurements": "Three thresholds in r²SCAN were checked against electron-beam damage. A threshold's largest part is the energy to free an atom, which was checked by 24 elements' cohesive energies, without zero-point or spin–orbit terms. In r²SCAN those are a mean of 0.36 eV (6%) off, and the differences between elements 0.51 eV (25%), of which 94% have the right sign. The three thresholds meet the marks that were set beforehand, and those differences miss theirs, of 20%. Neither check has a surface of this sort, so it's unchecked.", "slab": "Ga₁₂In₁₂Zn₁₂F₂H₁₂O₅₃, over 116 Å². The slab was cut from a glass that the learned potential PET-MAD-S 1.6 quenched from the melt, and that r²SCAN+rVV10 relaxed to zero stress. Its lower part is held, and carries three split water molecules. That potential placed the water, and annealed the slab, and r²SCAN+rVV10 then chose among several forms. This is one patch of 1.2 nm² of one glass, whose sites differ from each other and from other patches'. All that, and any count in its name, describes the surface as it was first made. A further search with nothing added, on learned potentials and then in DFT, found a rearranged form, which is the start here. Its energy against the first, in eV a cell, is -0.44 in r²SCAN+rVV10, -0.20 in RPBE and -0.43 in rev-vdW-DF2. Back bonds broken: 3 Ga–O, 2 In–O and 1 Zn–O. New ones: 2 In–O, 1 Ga–O and 1 Zn–O. A real surface needn't have this form. The modified layer is the lowest, in r²SCAN+rVV10 in our DFT code, of those that learned potentials proposed after 5,055 trial structures. A plasma leaves a layer that is less ordered, and often thicker. Its lattice is r²SCAN+rVV10's, from our DFT code. Its free atoms were relaxed in r²SCAN in VASP, to a largest force of 0.04 eV/Å.", "threshold_in_r²SCAN": {"eV": 5.72, "between_eV": [5.516, 5.819], "found": "where the spare energy vanishes, by interpolation", "the_F_leaves_just_above_it_as": "F", "ratio_to_the_frozen_removal_energy": 1.1}, "doubts": ["Some of these results are doubtful; see the notes after them."], "the_kicked_atoms": {"about": "In r²SCAN, before the kick. Bonds are judged by distance, up to 1.25 times the covalent radii's sum, but none is counted between a compound's cations, and only one for an H on a non-metal. Bader's charges scatter by about 0.1 e between like atoms.", "kicked_mass_Da": 19.0, "depth_of_the_F_under_the_highest_atom_Å": 0.55, "bonds_to_the_rest_Å": {"F–In": [2.02]}, "Bader_charges_e": {"the_kicked_F": -0.76, "mean_of_the_atoms_that_hold_it": {"In": 1.99}}, "the_slab's_gap_on_these_k_points_eV": 1.97}, "frozen_removal_energy": {"about": "The energy to take the kicked atoms far away with every atom frozen, theirs and the slab's, as single points on the r²SCAN structure. The slab and the free atoms are each neutral, and each the lowest that a few starting spins led to. The other methods start from r²SCAN's electronic states, and only rVV10 has long-range dispersion. Nothing relaxes, so it's more than a desorption energy.", "eV": {"r²SCAN": 5.2, "r²SCAN+rVV10": 5.24, "PBEsol": 5.25, "RPBE": 4.83, "HSE06": 5.09}, "the_methods": "agree that it costs energy", "spread_eV": 0.42, "spread_%_of_r²SCAN's": 8.1, "moments_in_r²SCAN_μB": {"free F": 1, "the slab that is left": 1.0}}, "trials_in_r²SCAN": [{"kick_eV": 5.516, "outcome": "F comes clear, but would fall back", "after_fs": 77, "steps_calculated": 53, "highest_rise_Å": 3.66, "kinetic_energy_along_the_normal_eV": 1.07, "binding_that_remains_eV": 1.21, "spare_eV": -0.18, "gained_by_changes_of_spin_state_eV": 0.02, "drift_of_the_total_energy_%_of_the_kick": 0.9}, {"kick_eV": 5.819, "outcome": "F leaves", "after_fs": 64, "steps_calculated": 45, "highest_rise_Å": 3.4, "kinetic_energy_along_the_normal_eV": 1.48, "binding_that_remains_eV": 1.32, "spare_eV": 0.08, "gained_by_changes_of_spin_state_eV": 0.02, "drift_of_the_total_energy_%_of_the_kick": 1.2}, {"kick_eV": 6.139, "outcome": "F leaves", "after_fs": 67, "steps_calculated": 47, "highest_rise_Å": 3.66, "kinetic_energy_along_the_normal_eV": 1.73, "binding_that_remains_eV": 1.24, "spare_eV": 0.44, "gained_by_changes_of_spin_state_eV": 0.02, "drift_of_the_total_energy_%_of_the_kick": 0.7}, {"kick_eV": 7.584, "outcome": "F leaves", "after_fs": 49, "steps_calculated": 38, "highest_rise_Å": 3.37, "kinetic_energy_along_the_normal_eV": 3.32, "binding_that_remains_eV": 1.38, "spare_eV": 1.86, "gained_by_changes_of_spin_state_eV": 0.03, "drift_of_the_total_energy_%_of_the_kick": 1.1}], "the_slowest_flight_that_left": {"about": "In r²SCAN, after the kick of 5.819 eV. The rise, the kinetic energy and the pull are along the normal, for the centre of mass of the kicked atoms with any ligands that hung on them, less any that have broken away. Their moment is that within the PAW spheres, which hold only part of it.", "columns": ["fs", "rise_Å", "kinetic_energy_eV", "the_cell's_potential_energy_eV", "pull_back_eV_per_Å", "moment_μB"], "rows": [[7.16, 0.54, 5.09, 0.72, 2.07, 0.0], [15.04, 1.07, 3.95, 1.79, 2.1, 0.0], [22.36, 1.51, 3.12, 2.52, 1.7, 0.0], [32.86, 2.06, 2.34, 3.24, 1.2, 0.0], [43.36, 2.54, 1.9, 3.67, 0.79, 0.25], [55.36, 3.05, 1.61, 3.89, 0.45, 0.35]], "hardest_pull_eV_per_Å": 2.23, "at_a_rise_of_Å": 0.63, "as_F_comes_clear": {"angle_from_the_normal_deg": 22, "kinetic_energy_of_its_sideways_motion_eV": 0.24, "kinetic_energy_of_the_slab_eV": 0.19, "largest_move_of_an_atom_of_the_slab_Å": 0.93}}, "least_energy_of_a_particle_that_could_give_the_kick": {"about": "By the kinematics of one elastic head-on collision, from the r²SCAN threshold. They hold only for one direct hit from behind the atom, as by an electron that has crossed a thin foil, and aren't thresholds for a plasma's ions.", "an_ion_eV": {"He": 9.96, "Ne": 5.73, "Ar": 6.55, "Kr": 9.5, "Xe": 13.0}, "an_electron_keV": 47.4}, "tests_of_the_method": {"The frozen removal energy in r²SCAN on a shifted 2×2 mesh": {"eV": 5.36, "difference_eV": 0.16, "difference_%": 3.1}}, "structure": {"about": "In Å, with atoms counted from 0.", "cell": [[10.829, 0.0, 0.0], [0.318, 10.751, 0.0], [0.0, 0.0, 25.8]], "symbols": ["O", "O", "Zn", "Zn", "O", "In", "In", "O", "O", "O", "Zn", "O", "O", "In", "Ga", "Ga", "O", "O", "O", "O", "O", "Zn", "O", "In", "In", "O", "O", "O", "O", "In", "O", "In", "Zn", "O", "Ga", "Zn", "In", "O", "Zn", "O", "O", "H", "H", "O", "H", "H", "O", "H", "H", "In", "O", "O", "O", "O", "Ga", "O", "O", "Zn", "O", "O", "Ga", "O", "O", "O", "Ga", "Ga", "In", "Zn", "Zn", "In", "In", "Ga", "O", "O", "O", "Ga", "O", "O", "Zn", "Zn", "O", "O", "O", "O", "Ga", "Ga", "Ga", "O", "O", "H", "O", "H", "O", "H", "O", "O", "H", "O", "O", "F", "H", "F", "H"], "positions": [[8.868, 9.608, 3.05], [4.489, 2.702, 5.114], [3.717, 7.121, 3.902], [6.086, 3.032, 4.03], [6.423, 4.947, 3.963], [3.377, 4.463, 5.578], [2.622, 1.39, 5.402], [1.716, 3.176, 5.243], [3.888, 10.652, 4.162], [0.259, 7.92, 5.051], [0.766, 6.134, 4.088], [2.601, 5.678, 4.016], [10.501, 5.272, 5.447], [7.698, 0.346, 4.124], [4.83, 9.322, 5.173], [9.493, 8.29, 4.071], [5.386, 7.717, 4.442], [3.435, 8.628, 6.243], [8.09, 4.944, 6.619], [6.345, 10.305, 5.376], [8.415, 7.617, 5.45], [1.709, 9.127, 5.236], [9.246, 10.39, 5.787], [6.727, 6.307, 5.645], [10.23, 7.105, 6.838], [7.258, 2.042, 5.269], [2.184, 5.177, 7.183], [3.678, 0.929, 7.12], [9.913, 2.411, 6.734], [0.573, 3.853, 6.89], [4.987, 5.459, 6.582], [7.68, 9.351, 6.783], [4.381, 7.154, 7.381], [0.994, 0.127, 5.881], [10.218, 0.599, 6.681], [8.079, 2.971, 6.749], [5.629, 1.426, 6.6], [6.286, 7.765, 7.385], [2.419, 8.978, 7.968], [6.467, 2.804, 7.964], [10.09, 6.826, 2.95], [9.985, 6.903, 2.0], [9.552, 5.044, 5.396], [6.706, 1.677, 2.732], [6.159, 1.301, 2.038], [6.772, 5.285, 3.134], [2.513, 8.651, 3.381], [1.832, 8.44, 2.737], [3.297, 10.146, 3.561], [2.397, 5.449, 9.258], [0.562, 8.526, 7.814], [3.375, 7.432, 8.964], [10.412, 5.438, 8.217], [7.157, 5.69, 9.221], [10.285, 9.278, 9.121], [8.773, 8.266, 8.461], [6.63, 0.116, 8.024], [5.768, 4.598, 8.215], [2.841, 10.243, 9.326], [1.452, 2.232, 8.163], [2.886, 1.216, 8.764], [9.887, 0.3, 8.546], [3.493, 1.913, 10.373], [8.832, 3.017, 9.366], [8.8, 4.884, 8.888], [7.099, 7.512, 9.044], [7.348, 1.439, 9.432], [4.189, 8.68, 10.259], [9.466, 0.632, 12.079], [1.957, 2.525, 11.931], [10.716, 2.162, 9.487], [4.682, 3.292, 10.748], [8.288, 8.132, 12.074], [0.438, 1.112, 11.206], [10.257, 6.486, 12.862], [7.839, 3.775, 11.679], [8.019, 0.044, 10.883], [1.074, 3.892, 10.438], [10.28, 8.39, 12.464], [1.778, 10.173, 11.056], [6.455, 2.809, 10.896], [6.143, 8.554, 10.209], [9.17, 5.089, 10.914], [11.076, 8.922, 10.728], [8.453, 6.335, 12.365], [7.185, 9.457, 11.469], [0.172, 5.208, 11.589], [7.232, 5.092, 12.789], [3.73, 3.76, 12.31], [4.192, 3.778, 13.157], [1.386, 6.439, 10.821], [1.076, 7.372, 10.697], [0.518, 3.878, 12.982], [0.613, 4.255, 13.868], [4.301, 4.585, 9.515], [8.96, 2.506, 12.481], [9.746, 2.966, 12.852], [14.049, 9.158, 11.855], [10.034, -0.665, 13.4], [5.916, 10.145, 12.524], [14.612, 9.673, 12.456], [2.233, 1.09, 13.319], [10.871, -0.395, 13.805]], "held_atoms": [0, 1, 2, 3, 4, 5, 6, 7, 8, 9, 10, 11, 12, 13, 14, 15, 16, 17, 18, 19, 20, 21, 22, 23, 24, 25, 26, 27, 28, 29, 30, 31, 32, 33, 34, 35, 36, 37, 38, 39, 40, 41, 42, 43, 44, 45, 46, 47, 48], "kicked_atoms": [101], "direction_of_the_kick": [0, 0, 1], "moves_of_over_0.2_Å_by_the_end_of_the_trial_at_5.819_eV": {"F 101": [-0.3, 0.65, 3.4], "H 102": [-0.77, -0.14, 0.5]}}, "notes_on_the_results": {"doubts": ["At 5.516 eV much binding remained where the trajectory stopped, 1.21 eV (22% of the kick). That usually means that the fragment still shares charge with the slab, which r²SCAN exaggerates. Any further loss to the slab is neglected.", "At 5.819 eV much binding remained where the trajectory stopped, 1.32 eV (23% of the kick). That usually means that the fragment still shares charge with the slab, which r²SCAN exaggerates. Any further loss to the slab is neglected."]}, "run_times": ["r²SCAN relaxation in VASP (103 atoms): 1,388 s on 32 vCPUs (AMD EPYC).", "single point in VASP (r²SCAN), 8 runs (102 to 103 atoms): 109 to 467 s each on 32 vCPUs (AMD EPYC, Intel Xeon).", "single points of a free atom or molecule in VASP, in several spin states (r²SCAN) (1 atoms): 45 s on 16 vCPUs (AMD EPYC).", "a leg of a r²SCAN trajectory in VASP, 8 runs (103 atoms): 3,052 to 4,848 s each on 32 vCPUs (AMD EPYC, Intel Xeon).", "single points in VASP (r²SCAN, r²SCAN+rVV10, PBEsol, RPBE), 2 runs (102 to 103 atoms): 256 to 541 s each on 32 vCPUs (AMD EPYC).", "single points of a free atom or molecule in VASP, in several spin states (r²SCAN, r²SCAN+rVV10, PBEsol, RPBE) (1 atoms): 59 s on 16 vCPUs (AMD EPYC).", "r²SCAN single point in VASP, with Bader's charges by critic2 (103 atoms): 156 s on 32 vCPUs (Intel Xeon).", "single points in VASP (r²SCAN, HSE06), 2 runs (102 to 103 atoms): 712 to 1,496 s each on 32 vCPUs (AMD EPYC).", "single points of a free atom or molecule in VASP, in several spin states (r²SCAN, HSE06) (1 atoms): 47 s on 16 vCPUs (AMD EPYC)."]}